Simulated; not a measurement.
{"formula": "Ba(O2)F", "space_group": "Cm", "property": "refractive index and optical absorption", "method": {"name": "r²SCAN by independent particles, moved to HSE06's gap, without excitons, local fields, phonons or spin–orbit coupling", "program": "dft", "known_error": "We have no test on magnets, and in our tests on 54 other crystals with direct gaps over 1.2 eV, it missed the refractive index measured below the gap by 3% on average."}, "notes": ["The onsets share the error of HSE06's gap. We have no test on such magnets, and in our tests on 44 magnetic insulators of 3d metals HSE06 missed the measured gap by 0.7 eV on average.", "Coordinates of k are in the reciprocal axes of the conventional cell.", "The remaining notes are on the crystal's structure and ground state.", "Where the moments lie on non-metals, the gap in r²SCAN can be far narrower than a hybrid functional's.", "r²SCAN can choose the wrong magnetic order, or give one to a crystal that really has none."], "caution": "Some of these results are doubtful; see the notes after them.", "structure": {"cell": {"a": 7.218, "b": 4.502, "c": 4.446, "beta": 111.68}, "sites": [["Ba", "2a", 0, 0, 0], ["O", "2a", 0.2473, 0, 0.6476], ["O", "2a", 0.377, 0, 0.4992], ["F", "2a", 0.6898, 0, 0.1521]], "relaxed_in": "r²SCAN", "starting_structure": "a calculated one from the Alexandria database"}, "values": {"refractive_index_at_long_wavelengths": 1.7, "electronic_permittivity": 2.88, "refractive_index_at_589_nm": 1.88, "refractive_index_at_589_nm_by_polarisation": {"nearly perpendicular to the ab plane": 1.69, "along b": 1.77, "at 3° from a": 2.14}, "birefringence_at_long_wavelengths": 0.238, "birefringence_at_589_nm": 0.443, "abbe_number": null, "onset_of_direct_absorption_at_1_per_μm_eV": 2.22, "onset_above_band_gap_eV": 0.12, "onset_of_direct_absorption_at_10_per_μm_eV": 2.59, "direct_absorption_at_589_nm_per_μm": 0, "efficiency_of_an_ideal_solar_cell_0.5_μm_thick_by_direct_absorption_percent": 15.3}, "ground_state": {"method": "r²SCAN", "program": "dft", "energy_above_hull_meV_per_atom": 95, "magnetic_order": "ferromagnetic", "kind_of_order_is_decided_in_this_method": false}, "notes_on_the_results": {"notes": ["Every transition is moved up by 1.71 eV, which makes the least direct gap 2.19 eV, as in HSE06. The band gap in HSE06 is 2.10 eV, and without phonons nothing is absorbed between the two.", "The transition across r²SCAN's least direct gap, at the zone-boundary point k = (0, 0, 0.5), is forbidden or nearly so: its Kane energy 2|p|²/m is under 0.01 eV. No transition at that point up to 3.0 eV higher has a mean Kane energy of 1 eV.", "Some polarisation reaches 1 per μm at 2.20 eV, and at 2.32 eV all of them do, a spread of 0.13 eV. The first polarisation lies along b and the last nearly perpendicular to the ab plane, 90° apart.", "Up to 9 eV, the mean ε₂, smoothed by 0.1 eV, has peaks of 2.1 at 2.9 eV, 0.69 at 5.8 eV and 2.0 at 7.5 eV.", "The mean index rises by 0.2019 from 656 to 486 nm, for an Abbe number of 4.4, which doesn't count, since the crystal absorbs at or near those wavelengths.", "Sunlight (AM1.5G) offers 12.5 mA/cm² above the band gap of 2.10 eV, of which a film 500 nm thick on a mirror, with no reflection at its front, absorbs 9.3 by direct transitions. With only the radiative loss of a perfect absorber with that gap, a film's efficiency would be 15.3%. That is as uncertain as the absorption near the edge.", "The shift exceeds the gap that it corrects, so the strength of the absorption near the edge is uncertain. Where that absorption is strong, the index is uncertain too, even at long wavelengths. In a magnet one shift for all transitions is crude, and those within an ion's own shell, which colour many such crystals, are missing. Local fields, which are strong in a molecule or a molecular ion, would lower the index most along its bonds, and can halve the birefringence.", "The remaining notes are on the crystal's structure and ground state.", "The crystal's relaxation began in space group R3m with 4 atoms in the primitive cell, and didn't keep that symmetry.", "The magnetic order is undecided, since the lowest states are too close to rank with confidence.", "The gap depends on the order: in r²SCAN and on the same k-points, another state, with opposed spins and no net moment, has a gap that is 0.18 eV wider."]}, "run_times": {"this_property": ["HSE06 single point with band energies (4 atoms, 100 k-points, bands at 5 k-points, spin-polarised): 11 s on 16 vCPUs (AMD EPYC).", "r²SCAN single point with independent-particle optics (4 atoms, 576 k-points, 35 bands, k·p interpolation between the k-points, spin-polarised): 43 s on 4 vCPUs (AMD EPYC).", "r²SCAN single point with independent-particle optics (4 atoms, 576 k-points, 1 k-point for the optics, 11 empty bands, spin-polarised): 48 s on 4 vCPUs (AMD EPYC).", "Together these used 9.0 vCPU-minutes."]}}